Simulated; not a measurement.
{"formula": "CoMn3O8", "space_group": "P6_3mc", "property": "a calculation that gave no result", "of": {"calculation": "magnetocrystalline anisotropy", "settings": {"functional": "r2SCAN", "self-consistent": false}}, "method": {"name": "magnetocrystalline anisotropy, for the crystal as relaxed in r²SCAN+U (U = 2.3 eV on Co and 1.7 eV on Mn)", "program": "dft"}, "notes": ["The remaining notes are on the crystal's structure and ground state.", "In our tests on oxides, the gap in r²SCAN with a U missed measured ones by 0.5 eV on average, and was about as often too wide as too narrow.", "r²SCAN+U can choose the wrong magnetic order, or give one to a crystal that really has none."], "caution": "The crystal's structure or ground state is in some doubt; see the notes after the results.", "structure": {"cell": {"a": 5.66, "c": 8.519}, "sites": [["Co", "2b", "1/3", "2/3", 0], ["Mn", "6c", 0.1676, 0.8324, 0.2766], ["O", "2a", 0, 0, 0.1683], ["O", "2b", "1/3", "2/3", 0.3886], ["O", "6c", 0.169, 0.831, 0.8862], ["O", "6c", 0.4781, 0.5219, 0.1435]], "relaxed_in": "r²SCAN+U (U = 2.3 eV on Co and 1.7 eV on Mn)", "starting_structure": "a calculated one from the Materials Project"}, "ground_state": {"method": "r²SCAN+U", "program": "dft", "energy_above_hull_meV_per_atom": 92, "magnetic_order": "ferrimagnetic"}, "notes_on_the_results": {"notes": ["The anisotropy is not settled, since spin–orbit coupling cants the spins or mixes the levels too strongly for second variation to hold. Second variation gives K = −581.58 MJ/m³, which isn't given as a value. Spin–orbit coupling is added to the collinear state by second variation. In r²SCAN the spin moments within atomic spheres are Co −0.66, Mn 2.49, O1 0.07, O2 0.04 μB. This calculation leaves out the U, so its moments and gap differ from the ground state's. The net spin moment gives μ₀M = 0.79 T. The magnetic atoms are taken to be those of Co and Mn. Without spin–orbit coupling, and on a rough k-mesh, the gap is about 0.3 eV. The finest k-mesh has 800 points, with 134 empty bands and a smearing of 0.05 eV.", "The remaining notes are on the crystal's structure and ground state.", "The gap depends on the magnetic order: on the k-points of the final runs in r²SCAN+U, an order with opposed spins at +2.1 meV per Co or Mn atom has a gap about 0.4 eV wider than the given order's."]}, "run_times": {"this_calculation": ["r²SCAN single point with force-theorem magnetic anisotropy (24 atoms, 48 k-points, spin-polarised): 97 s on 4 vCPUs (AMD EPYC).", "r²SCAN single point with force-theorem magnetic anisotropy, 2 runs (24 atoms, 100 k-points, spin-polarised): 34 s and 2.4 min (800-point k-mesh for the non-self-consistent bands) on 16 vCPUs (AMD EPYC).", "pymatgen, Ewald sums of magnetic dipoles: 1 s on 4 vCPUs (AMD EPYC).", "Together these used 55 vCPU-minutes."]}}